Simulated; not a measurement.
{"material": "amorphous Al₇₀Si₃₀ oxynitride with 50% N", "nominal_atomic_percent": {"Al": 30.17, "N": 28.45, "O": 28.45, "Si": 12.93}, "how_its_cells_were_made": "The learned potential PET-MAD-S 1.6 cooled 6 melts of about 101 atoms (starting temperature 3600 to 4100 K) at 80 to 91 K/ps, with its pressure corrected to DFT's, to 45% of their starting temperature, and then to 300 K in a few ps. VASP, in r²SCAN+rVV10 without spin, then relaxed each glass's atoms and volume at 0 K. Springs kept the hot anions from pairing. So fast a quench leaves more disorder than a real glass has, and the composition may really crystallise or unmix.", "cell": "Number 3 of 6. One cell's values scatter about the glass's.", "atoms_in_the_cell": {"Al": 30, "N": 28, "O": 29, "Si": 13}, "structure": {"method": "A learned potential's quench, last relaxed in r²SCAN+rVV10 by our DFT code.", "cubic_cell_side_angstrom": 10.334, "positions_angstrom": {"Al": [[8.47, 9.01, 4.35], [9.63, 7.28, 8.27], [6.79, 2.49, 7.38], [7.84, 5.4, 7.81], [4.05, 1.86, 8.16], [7.6, 9.61, 7.6], [0.46, 2.12, 3.57], [8.69, 10.23, 1.88], [9.86, 3.11, 8.9], [6.4, 5.72, 1.88], [1.49, 10.33, 2.44], [5.7, 3.04, 1.51], [6.8, 7.39, 9.84], [3.24, 1.3, 5.22], [3.34, 6.39, 5.22], [10.15, 0.14, 5.97], [4.99, 8.77, 8.3], [5.69, 2.92, 4.22], [6.36, 0.49, 9.84], [10.21, 3.52, 6.1], [1.47, 7.37, 1.27], [1.16, 5.01, 3.8], [8.72, 4.16, 3.38], [4.29, 8.77, 4.45], [8.81, 6.97, 1.87], [2.89, 0.35, 9.93], [3.46, 1.79, 2.44], [2.89, 3.68, 5.96], [6.43, 7.11, 5.96], [4.74, 5.17, 7.96]], "N": [[8.95, 6.47, 6.85], [7.97, 3.63, 8.3], [6.79, 2.31, 5.58], [6.53, 2.21, 0.1], [3.15, 5.32, 6.77], [1.06, 6.86, 8.38], [5.19, 6.82, 9.1], [2.48, 8.04, 5.08], [0.23, 6.54, 4.34], [3.26, 8.4, 7.73], [7.65, 0.2, 3.67], [3.22, 4.98, 9.35], [2.91, 5.42, 3.69], [4.01, 10.09, 5.65], [4.54, 0.23, 9.05], [4.56, 6.09, 1.47], [3.68, 3.44, 1.51], [9.71, 1.85, 5.19], [9.17, 3.63, 0.23], [5.28, 1.62, 2.81], [1.49, 8.54, 2.59], [1.39, 9.66, 9.45], [0.12, 3.85, 2.77], [0.06, 6.19, 1.22], [2.15, 1.31, 3.69], [0.63, 4.09, 7.74], [5.64, 4.36, 3.04], [2.78, 7.6, 0.05]], "O": [[8.9, 8.56, 2.6], [2.92, 2.21, 9.52], [9.0, 4.6, 5.11], [6.28, 8.55, 6.94], [6.26, 5.61, 6.94], [8.2, 6.56, 9.17], [2.89, 2.11, 6.82], [7.07, 0.89, 8.12], [5.21, 9.22, 3.09], [1.4, 10.16, 6.58], [6.86, 10.23, 1.28], [1.28, 3.82, 0.34], [9.33, 9.08, 8.3], [4.95, 7.16, 5.0], [4.03, 2.93, 4.84], [7.88, 2.69, 3.28], [6.72, 9.06, 9.26], [8.07, 5.59, 2.71], [7.16, 7.2, 1.18], [8.46, 9.89, 6.06], [9.24, 10.22, 0.23], [5.16, 3.26, 7.87], [2.77, 0.58, 1.32], [10.28, 9.16, 4.71], [7.84, 7.32, 4.77], [1.31, 3.77, 5.11], [10.06, 1.37, 8.52], [6.61, 4.61, 0.49], [10.22, 0.8, 2.47]], "Si": [[6.15, 0.15, 2.73], [4.06, 4.9, 2.55], [2.72, 9.23, 6.37], [1.04, 8.05, 4.14], [8.0, 1.65, 4.6], [10.14, 10.24, 9.26], [2.09, 8.15, 8.93], [2.83, 3.62, 0.02], [1.81, 5.33, 8.04], [10.33, 4.45, 1.12], [3.99, 6.44, 10.27], [7.55, 3.48, 10.06], [9.16, 6.29, 5.25]]}}, "density": {"method": "The volume that VASP's r²SCAN+rVV10 gave after the learned potential's quench.", "known_error": "It was 4% from the measured density (root mean square) in 45 oxide glasses and dense films.", "g_per_cm3": 3.06}, "thermal_conductivity": {"method": "Calculated by the harmonic theory of Allen and Feldman, in r²SCAN+rVV10 without spin, by our plane-wave PAW DFT code. That relaxed the cell's atoms again at its volume, to 0.003 eV/Å, and found its force constants by perturbation theory, at 500 eV and Γ. They were interpolated to 4×4×4 wavevectors, with the long-ranged forces of the Born charges. A mode's diffusivity sums its couplings to the others by the heat flux, and we gave that sum's delta function a Gaussian's standard deviation of 1.7 meV, which is four spacings of the lower half of the modes. The modes have Bose–Einstein statistics, and the structure is frozen at every temperature. Anharmonicity, the long free paths of sound waves, any electrons' heat and a film's interfaces are left out.", "known_error": "It usually reads low, and it failed its check on films. For about 55 bulk oxide glasses at room temperature, it gave a median 0.8 of the measured value, and 0.65 to 1.1 for eight in ten. About a quarter of those were measured as diffusivities, which we multiplied by our own heat capacities. For 19 oxide and nitride films the median was 0.8 too, but that range was 0.5 to 1.6, and it predicted the changes between one laboratory's films no better than assuming none. In–Zn and In–Ga–Zn oxides read 0.45 to 0.75, and no oxide of Hf or Zr could be checked. Other temperatures are nearly unchecked, and the cold values can be much lower still, as Si₃N₄'s was at 100 K.", "cautions": ["Some of these results are doubtful; see the notes after them."], "at_300_k_w_per_m_k": 1.45, "along_x_y_and_z_at_300_k_w_per_m_k": [1.55, 1.46, 1.34], "by_temperature_w_per_m_k": {"100 K": 0.543, "150 K": 0.872, "200 K": 1.12, "250 K": 1.31, "300 K": 1.45, "400 K": 1.63, "500 K": 1.74, "600 K": 1.8}, "notes_on_the_results": {"cautions": ["In this cell, halving or doubling the Gaussian changes the value at 100 K by 13%."]}}, "dielectric_response": {"method": "Perturbation theory in r²SCAN+rVV10 by our DFT code, on a shifted 2×2×2 mesh, with the ions' part from the harmonic modes at Γ. One soft mode can dominate that part in a cell.", "known_error": "These weren't themselves checked against measurements. In 356 oxide cells both constants were a median 2% above those of a method in VASP, whose static constant erred by about 25% against measured oxides. That one was 1.6 to 1.8 times too high for five of nine films with much La or Zr, and only 0.4 to 0.6 of the four highest measured constants, those of Nb₂O₅, SrTa₂O₆, LaLuO₃ and a bismuth borate.", "electronic_dielectric_constant": 3.44, "static_dielectric_constant": 8.72, "mean_born_charges_e": {"Al": 2.74, "N": -2.31, "O": -1.99, "Si": 3.08}}, "run_times": ["r²SCAN+rVV10 relaxation, perturbation theory with a field and Allen–Feldman sums in our DFT code (100 atoms): 387 s on 16 vCPUs (AMD EPYC)."]}